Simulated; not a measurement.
{"formula": "NaLaFeO4", "space_group": "I4mm", "property": "band gap", "method": {"name": "HSE06, without phonons or spin–orbit coupling", "program": "dft", "known_error": "In our tests HSE06 and r²SCAN disagreed on which magnets are half-metals, as on Co₂MnSi and Co₂FeSi, and we have no test of one spin's gap against measurement."}, "notes": ["HSE06 exaggerates a metal's splitting of the spins, and can make a half-metal of one that really has no such gap, or no moments.", "The calculation keeps the crystal's symmetry, so it could miss a gap that needs orbitals or charges to order, or atoms to pair.", "The remaining notes are on the crystal's structure and ground state.", "r²SCAN+U can choose the wrong magnetic order, or give one to a crystal that really has none."], "caution": "The crystal's structure or ground state is in some doubt; see the notes after the results.", "values": {"band_gap_eV": 0.0, "gap_of_one_spin_eV": 2.54, "sizes_of_the_largest_moments_within_atomic_spheres_μB": {"Fe": 3.43}}, "structure": {"cell": {"a": 3.821, "c": 11.99}, "sites": [["Na", "2a", 0, 0, 0], ["La", "2a", 0, 0, 0.2879], ["Fe", "2a", 0, 0, 0.6322], ["O", "2a", 0, 0, 0.4787], ["O", "2a", 0, 0, 0.8021], ["O", "4b", 0, 0.5, 0.1465]], "relaxed_in": "r²SCAN+U (U = 2.5 eV on Fe)", "starting_structure": "a calculated one from the Alexandria database"}, "ground_state": {"method": "r²SCAN+U", "program": "dft", "energy_above_hull_meV_per_atom": 52, "band_gap_eV": 0.0, "magnetic_order": "ferromagnetic", "kind_of_order_is_decided_in_this_method": false}, "notes_on_the_results": {"notes": ["It is a half-metal in HSE06: the minority spin has a gap of 2.54 eV, with the Fermi level about 1.8 eV above the gap's lower edge.", "In r²SCAN+U it is a half-metal too.", "The remaining notes are on the crystal's structure and ground state.", "The magnetic order is undecided, since the lowest states are too close to rank with confidence.", "The Fe ions lie on a symmetry axis and, by a rough count from the net moment, may have their d level partly filled, and no run started from a Jahn–Teller distortion that alternates from ion to ion. So r²SCAN+U could have missed a gap that needs such a distortion, or an order of the orbitals or charges.", "The crystal comes out as a metal with its U, which suits insulators: a U favours moments, and an order of charges or orbitals that would open a gap can be missed."]}, "run_times": {"this_property": ["HSE06 single point with band energies, 2 runs (7 atoms, 147 k-points, bands at 4 k-points, spin-polarised): 23 to 36 s each on 16 vCPUs.", "PBEsol+U single point, 2 runs (7 atoms, 32 k-points, spin-polarised): 7 to 12 s each on 4 vCPUs (Intel Xeon).", "PBEsol+U search for the lowest filling of the orbitals (7 atoms, 32 k-points, spin-polarised, light settings): 12 s on 4 vCPUs (Intel Xeon).", "Together these used 18 vCPU-minutes."]}}